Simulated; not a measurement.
{"formula": "RbIn2UBr8", "space_group": "P2/m", "property": "orbital make-up of the electronic states", "method": {"name": "r²SCAN+rVV10, with Löwdin's projections of the states", "program": "our DFT code", "known_error": "In our tests on 61 crystals, our DFT code and VASP agreed within 0.05 eV on a centre and 1 point on a share nine times in ten, but another choice of orbitals often changes a share by 10 to 60% of itself, and typically moves a centre by 0.1 eV, or by 0.3 for an early metal's d and 0.7 for a metal's p."}, "notes": ["Our DFT code projects the states on free atoms' orbitals, made orthogonal by Löwdin's method, and our own script averages over energy, so counts and shares are approximate.", "A shell's centre is the mean energy of the middle 80% of its filled states, over all its element's atoms, and its marks are the means around their 10% and 90% points. Its count includes its share of the bonds, so a formally empty shell has one too.", "Energies are from the Fermi level, and states are counted down to −12 eV, or −17 for Rb 4p, In 5s, In 5p, U 6d and Br 4p. A shell may have gaps between its marks, so its centre is a mean and needn't be a level. Weight in a distant band can pull a mark far out, and the centre too.", "In reality the 5f states of U are much changed by spin–orbit coupling and by correlation, which are left out, so their figures are only a rough guide.", "Densities of states are of both spins, and are converged to about 5%, except beside narrow peaks and in dips. Those at the Fermi level are averaged over about 0.1 eV, so beside a steep edge they take in its tail.", "The empty d shell of Rb isn't projected on, though those of Ca, Sr and Ba are. So the other atoms' figures take in part of that weight, and can read up to about a fifth higher than they would beside one of those three.", "The rest of the states lies in shells that aren't named, such as most elements' outer s, or in no orbital, as between the atoms. Most metals' empty p shells aren't projected on, so their neighbours' counts and shares take in part of that weight.", "The d shell of U is wide enough to take in part of the neighbours' states, so its weight in the filled states and at the Fermi level can be too high.", "These states are calculated without spin–orbit coupling, which would split Br 4p, In 5p and Rb 4p.", "The remaining notes are on the crystal's structure and ground state.", "A partly filled 5f shell has several states in r²SCAN, and a calculation can end in one that is up to 0.1 eV per atom above the lowest, with another gap and another ranking of the magnetic orders.", "The ground state's moments on uranium are the spins alone, without the orbital moments that spin–orbit coupling brings. The real moments on uranium, and their order, may be quite different, or they may vanish.", "r²SCAN+rVV10 can give a metal moments that are too large, or that the real one lacks, and can choose the wrong order."], "caution": "The crystal's structure or ground state is in some doubt; see the notes after the results.", "structure": {"cell": {"a": 6.76, "b": 9.289, "c": 7.086, "beta": 90.86}, "sites": [["Rb", "1a", 0, 0, 0], ["In", "2l", 0.5, 0.2426, 0.5], ["U", "1b", 0, 0.5, 0], ["Br", "2m", 0.2714, 0, 0.6168], ["Br", "2n", 0.2259, 0.5, 0.6741], ["Br", "4o", 0.2575, 0.2889, 0.1398]], "relaxed_in": "r²SCAN+rVV10", "starting_structure": "a calculated one from the Alexandria database"}, "values": {"filled_shells": {"Rb 4p": {"electrons_per_atom": 6.0, "centre_eV": -10.69, "lower_mark_eV": -10.7, "upper_mark_eV": -10.6}, "In 5s": {"electrons_per_atom": 1.6, "centre_eV": -3.28, "lower_mark_eV": -6.0, "upper_mark_eV": -0.2}, "In 5p": {"electrons_per_atom": 1.0, "centre_eV": null, "lower_mark_eV": null, "upper_mark_eV": -2.5}, "U 6d": {"electrons_per_atom": 2.2, "centre_eV": null, "lower_mark_eV": null, "upper_mark_eV": -2.5}, "U 5f": {"electrons_per_atom": 2.9, "centre_eV": -1.16, "lower_mark_eV": -3.1, "upper_mark_eV": -0.4}, "Br 4p": {"electrons_per_atom": 5.3, "centre_eV": -3.07, "lower_mark_eV": -4.4, "upper_mark_eV": -2.1}}, "states_at_the_fermi_level_per_eV_per_atom": 0.35, "mean_states_per_eV_per_atom_in_ranges_from_the_fermi_level": {"−1.5 to 0 eV": 0.28, "−0.3 to 0 eV": 0.37, "0 to 0.3 eV": 0.28, "0 to 1.5 eV": 0.3}, "shares_at_the_fermi_level_percent": {"In 5s": 42, "Br 4p": 38, "U 5f": 11, "In 5p": 3, "U 6d": 3, "the rest": 3}, "states_at_the_fermi_level_per_eV_per_atom_of_its_element": {"In 5s": 0.88, "In 5p": 0.073, "U 6d": 0.12, "U 5f": 0.45, "Br 4p": 0.2}}, "ground_state": {"method": "r²SCAN+rVV10", "program": "our DFT code", "energy_above_hull_meV_per_atom": 144, "magnetic_order": "antiferromagnetic"}, "notes_on_the_results": {"notes": ["Part of In 5p lies far down, among the s bands, which pull its lower mark down to −15.3 eV, and can pull its centre too, which comes out at −5.82 eV, so neither is given as a value.", "Part of U 6d lies far down, among the s bands, which pull its lower mark down to −15.5 eV, and can pull its centre too, which comes out at −5.34 eV, so neither is given as a value.", "Within 1.5 eV of the Fermi level the density of states, per eV and atom and averaged over about 0.1 eV, is highest (0.95) at the upper end of that range. Unaveraged, it is under 0.002, as in a gap or a very light band, from about −1.82 to −0.92 eV.", "The remaining notes are on the crystal's structure and ground state.", "The crystal's strongest bonds, judged by their lengths, formed layers before its relaxation, and now form a three-dimensional network.", "r²SCAN puts the filled 5f levels of uranium too high and the empty ones too low, which can close a gap. Such salts are usually insulators, so the real crystal may well have a gap."]}, "run_times": {"this_property": ["Our DFT code, r²SCAN+rVV10 single point with density of states (24 atoms, 72 k-points, 350-point k-mesh for the density of states, spin-polarised): 14 min on 16 vCPUs (Intel Xeon)."]}}